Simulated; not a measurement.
{"formula": "Ag2Sc2HfS6", "space_group": "P-31m", "property": "band gap under pressure", "method": {"name": "r²SCAN, from cells of slightly less and more volume with the shape and atoms relaxed, at 0 K", "program": "dft", "known_error": "In our tests of r²SCAN on nine mostly stiff crystals without moments, the gap's dE/d ln V was on average 1.0 eV from the measured one and its dE/dP 7 meV per GPa, though a soft crystal's error per GPa can be many times that."}, "notes": ["The slopes leave out spin–orbit coupling, which can change them.", "The remaining notes are on the crystal's structure and ground state.", "r²SCAN puts Cu's and Ag's filled d levels too high, so such a compound's gap is typically 0.6 to 1.1 eV too narrow, and can close."], "structure": {"cell": {"a": 6.383, "c": 6.392}, "sites": [["Ag", "2c", "1/3", "2/3", 0], ["Sc", "2d", "1/3", "2/3", 0.5], ["Hf", "1b", 0, 0, 0.5], ["S", "6k", 0.3284, 0, 0.2735]], "relaxed_in": "r²SCAN", "starting_structure": "a calculated one from the Alexandria database"}, "values": {"gap_slope_with_pressure_meV_per_GPa": -60.9, "gap_slope_with_log_volume_eV": 3.96, "least_direct_gap_slope_with_log_volume_eV": 3.25, "hydrostatic_bulk_modulus_GPa": 65.1}, "ground_state": {"method": "r²SCAN", "program": "dft", "energy_above_hull_meV_per_atom": 20, "band_gap_eV": 1.26, "band_gap_with_spin_orbit_eV": 1.24, "magnetic_order": "none"}, "notes_on_the_results": {"notes": ["With 2% less and more volume (steps of 0.02 in ln V), and the shape and atoms relaxed, the pressure changes by +1.37 and −1.23 GPa, which is a bulk modulus of 65.1 GPa. Each 1% of volume changes a by 0.26% and c by 0.47%.", "The r²SCAN gap changes by −78 meV when squeezed and by +80 meV when stretched, so dE/d ln V is 3.96 eV and dE/dP is −60.9 meV per GPa.", "The least direct gap changes by −64 meV when squeezed and by +66 meV when stretched, so its dE/d ln V is 3.25 eV and its dE/dP is −49.9 meV per GPa.", "The remaining notes are on the crystal's structure and ground state.", "The crystal's relaxation began in space group C2/m with 11 atoms in the primitive cell, and ended within 0.03 Å of the higher symmetry of space group P-31m."]}, "run_times": {"this_property": ["r²SCAN relaxation in a fixed cell, 9 runs (11 atoms, 180 k-points): from 9 s (1 step) to 26 s (5 steps) on 16 vCPUs, summing to 2.2 min.", "r²SCAN single point with band energies, 3 runs (11 atoms): from 15 s to 16 s (both of those: 36 k-points, bands at 52 k-points) on 4 vCPUs (AMD EPYC), summing to 47 s.", "Together these used 38 vCPU-minutes."]}}